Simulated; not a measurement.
{"formula": "Ca2Pt4Zn3Ge", "space_group": "P-4m2", "property": "Bader charges", "method": {"name": "r²SCAN, with Bader's analysis of the density", "program": "our DFT code", "known_error": "In our tests on over 100 crystals, our DFT code's and VASP's mean charges of an element differed by 0.01 e in the median, and by about 0.3 e at most, in perchlorates, where our DFT code's match a calculation with all the electrons."}, "notes": ["Sites are numbered by element in the order of the structure's list, and are given only where an element's atoms differ by 0.05 e or more.", "A Bader charge is not an oxidation state: in a salt it's usually smaller, and in an alloy it also counts how the atoms share the space.", "Our own script averages the atoms' charges, and gives any maximum of the density on a bond between two like atoms of a non-metal or metalloid to those atoms.", "Electrons between the atoms, as in an electride, count as an atom's unless the density has a maximum there.", "The values leave out spin–orbit coupling."], "structure": {"cell": {"a": 4.216, "c": 10.419}, "sites": [["Ca", "2g", 0, 0.5, 0.2391], ["Pt", "1a", 0, 0, 0], ["Pt", "1b", 0.5, 0.5, 0], ["Pt", "2g", 0, 0.5, 0.6295], ["Zn", "1c", 0.5, 0.5, 0.5], ["Zn", "2g", 0, 0.5, 0.8667], ["Ge", "1d", 0, 0, 0.5]], "relaxed_in": "r²SCAN", "starting_structure": "a calculated one from the Alexandria database"}, "values": {"mean_charges_e": {"Ca": 1.48, "Pt": -1.11, "Zn": 0.37, "Ge": 0.38}, "charges_of_unlike_sites_e": {"Pt1": -0.87, "Pt2": -0.87, "Pt3": -1.35, "Zn1": 0.47, "Zn2": 0.32}, "mean_basin_volumes_Å3": {"Ca": 13.7, "Pt": 25.1, "Zn": 13.6, "Ge": 16.5}}, "ground_state": {"method": "r²SCAN", "program": "our DFT code", "energy_above_hull_meV_per_atom": 50, "magnetic_order": "none"}, "run_times": {"this_property": ["Our DFT code, r²SCAN single point with Bader charges (10 atoms, 486 k-points): 41 s on 4 vCPUs (AMD EPYC)."]}}